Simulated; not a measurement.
{"formula": "La3Ni7Ga4", "space_group": "C2/m", "property": "relaxed structure and formation energy", "method": {"name": "r²SCAN", "program": "dft", "known_error": "On alloys and other crystals with few anions or none in our tests, it missed measured formation enthalpies by 0.05 eV per atom and volumes by 1.5% on average. Its competing phases and elements may have used any of our builds. Put on one zero, their energies agreed within 0.13 meV per atom in nine of ten, but about one magnetic run in fifty ended in another state."}, "notes": ["A learned potential took the relaxation's first steps, and DFT finished it. No distortion of lower symmetry was looked for, except any that an order of spins or orbitals brings, so the crystal may be unstable against one.", "The hull is built from a list of measured and predicted phases of these elements, in the same method. Most of those were relaxed by a learned potential and then loosely by DFT, which in a few left the potential's cell as it was.", "In our tests the cohesive energies of 22 transition metals missed by 0.4 eV per atom on average, and a compound carries its elements' errors in proportion.", "The states at the Fermi level are averaged over about 0.1 eV.", "A label such as La1 counts that element's sites, in the structure's order.", "The formation energy is relative to double hcp La, ferromagnetic fcc Ni and α-Ga.", "Our list of phases has no other structure of this formula, so none was compared."], "values": {"formation_energy_eV_per_atom": -0.456, "energy_above_hull_meV_per_atom": 57, "cohesive_energy_eV_per_atom": 4.44, "band_gap_eV": 0.0, "states_at_fermi_level_per_eV_per_atom": 0.53, "unenhanced_sommerfeld_coefficient_mJ_per_K2_per_mol_of_atoms": 1.25, "density_g_per_cm3": 7.87, "volume_Å3_per_atom": 16.68, "magnetic_order": "none", "dimensions_of_bonding": 3, "is_polar": false, "nearest_neighbours_Å": {"Ni–Ga": 2.43, "Ni–Ni": 2.45, "La–Ni": 2.84}, "neighbours": {"La1": "6 Ni (2 at 2.84 and 4 at 3.05 Å), 6 Ga (2 at 2.98 and 4 at 3.29 Å) and 2 La at 3.88 Å [4 more Ni at 3.47 Å]", "La2": "8 Ni at 2.88 to 3.07 Å, 6 Ga at 3.12 to 3.26 Å and 1 La at 3.88 Å [1 more Ni at 3.59 Å]", "Ni1": "2 Ga at 2.43 Å, 6 Ni (2 at 2.56 and 4 at 2.76 Å) and 4 La at 3.07 Å", "Ni2": "3 Ni (2 at 2.45 and 1 at 2.56 Å), 4 Ga (2 at 2.49, 1 at 2.59 and 1 at 2.69 Å) and 3 La (1 at 2.84 and 2 at 3.04 Å)", "Ni3": "1 Ni at 2.47 Å, 3 Ga (2 at 2.53 and 1 at 2.63 Å) and 4 La (2 at 2.89 and 2 at 3.05 Å)", "Ni4": "3 Ga (2 at 2.44 and 1 at 2.65 Å), 5 Ni (2 at 2.45, 1 at 2.47 and 2 at 2.76 Å) and 2 La at 2.88 and 3.06 Å", "Ga1": "6 Ni at 2.43 to 2.69 Å and 4 La (1 at 2.98, 2 at 3.12 and 1 at 3.26 Å) [1 more Ni at 3.25 Å]", "Ga2": "5 Ni at 2.49 to 2.65 Å, 2 Ga at 2.95 Å and 5 La (1 at 3.21, 2 at 3.23 and 2 at 3.29 Å)"}, "lowest_mixture_of_other_formulas": [{"formula": "LaNi4Ga", "space_group": "Cmmm", "share_of_atoms": 0.571, "formation_energy_eV_per_atom": -0.408, "structure_is_by_analogy": true}, {"formula": "LaNiGa2", "space_group": "Cmmm", "share_of_atoms": 0.286, "formation_energy_eV_per_atom": -0.672, "structure_is_from": "the Materials Project"}, {"formula": "LaNiGa", "space_group": "P2_1/c", "share_of_atoms": 0.143, "formation_energy_eV_per_atom": -0.615, "structure_is_from": "the Materials Project"}], "energy_above_that_mixture_meV_per_atom": 57}, "structure": {"cell": {"a": 14.646, "b": 4.053, "c": 9.38, "beta": 122.97}, "sites": [["La", "2a", 0, 0, 0], ["La", "4i", 0.3126, 0, 0.3261], ["Ni", "2c", 0, 0, 0.5], ["Ni", "4i", 0.1093, 0, 0.8256], ["Ni", "4i", 0.3451, 0, 0.734], ["Ni", "4i", 0.5007, 0, 0.7001], ["Ga", "4i", 0.1095, 0, 0.377], ["Ga", "4i", 0.3199, 0, 0.9907]], "relaxed_in": "r²SCAN", "before_relaxation": {"source": "a calculated one from the Alexandria database", "space_group": "C2/m", "cell": {"a": 14.732, "b": 4.139, "c": 9.422, "beta": 124.61}, "sites": [["La", "2a", 0, 0, 0], ["La", "4i", 0.3181, 0, 0.3223], ["Ni", "2c", 0, 0, 0.5], ["Ni", "4i", 0.1074, 0, 0.8282], ["Ni", "4i", 0.3321, 0, 0.717], ["Ni", "4i", 0.4949, 0, 0.7037], ["Ga", "4i", 0.1233, 0, 0.3918], ["Ga", "4i", 0.3222, 0, 0.9877]]}}, "notes_on_the_results": {"notes": ["No lower state came from starting with parallel or opposed spins."]}, "run_times": {"relaxation_and_ground_state": ["The learned potential PET-OMat, first guess at the structure, which DFT may not use (14 atoms): 11 s on 4 vCPUs (AMD EPYC).", "r²SCAN single point, 2 runs (14 atoms): 26 s (48 k-points, spin-polarised) and 27 s (144 k-points, light settings) on 4 vCPUs.", "r²SCAN single point, 11 runs (14 atoms): from 9 s to 38 s (both of those: 144 k-points, spin-polarised, light settings) on 16 vCPUs, summing to 3.7 min.", "r²SCAN relaxation (14 atoms, 200 k-points, 8 steps): 45 s on 16 vCPUs (Intel Xeon).", "r²SCAN single point with band energies (14 atoms, 200 k-points, bands at 264 k-points): 29 s on 16 vCPUs (AMD EPYC).", "Together these used 83 vCPU-minutes."]}}